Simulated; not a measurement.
{"formula": "CuTa2F12", "space_group": "P-1", "property": "relaxed structure and formation energy", "method": {"name": "r²SCAN+U+rVV10 (U = 3 eV on Cu)", "program": "dft", "known_error": "On oxides, oxysalts and halides of mono- and divalent Cu in our tests, each left out of the fit of its elements' energies, it missed measured formation enthalpies by 0.02 eV per atom on average. Its competing phases and elements may have used one too. Put on one zero, their energies agreed within 0.13 meV per atom in nine of ten, but about one magnetic run in fifty ended in another state."}, "notes": ["A learned potential took the relaxation's first steps, and DFT finished it. No distortion of lower symmetry was looked for, except any that an order of spins or orbitals brings, so the crystal may be unstable against one.", "The values with spin–orbit coupling rest on a further run, with no atom moved and the spins started along c. All the others leave it out.", "The hull is built from a list of measured and predicted phases of these elements, in the same method. Most of those were relaxed by a learned potential and then loosely by DFT, which in a few left the potential's cell as it was.", "The energies of the metals with a U, and of O₂, F₂ and Cl₂, each have a shift that is fitted to measured formation enthalpies.", "A label such as F1 counts that element's sites, in the structure's order.", "The formation energy is relative to Cu's fitted energy, bcc Ta and F₂'s fitted energy.", "Our list of phases has no other structure of this formula, so none was compared.", "In our tests on five chlorides and bromides, the gap in r²SCAN with a U was up to 1.5 eV too narrow. We have tested no fluoride, whose gap may be several eV too narrow.", "r²SCAN+U+rVV10 can choose the wrong magnetic order, or give one to a crystal that really has none."], "caution": "Some of these results are doubtful; see the notes after them.", "values": {"formation_energy_eV_per_atom": -3.169, "energy_above_hull_meV_per_atom": 0, "band_gap_eV": 3.2, "gap_is_direct": false, "least_direct_gap_eV": 3.21, "density_g_per_cm3": 5.55, "volume_Å3_per_atom": 13.04, "magnetic_order": "ferromagnetic", "kind_of_order_is_decided_in_this_method": false, "net_moment_μB_per_formula_unit": 1.0, "formation_energy_with_spin_orbit_eV_per_atom": -3.167, "band_gap_with_spin_orbit_eV": 3.19, "dimensions_of_bonding": 2, "is_polar": false, "nearest_neighbours_Å": {"Ta–F": 1.84, "Cu–F": 1.89}, "neighbours": {"Cu": "6 F (2 at 1.89, 2 at 1.99 and 2 at 2.16 Å) [CuF₆ octahedron, uneven bonds]", "Ta": "6 F at 1.84 to 2.03 Å [TaF₆ octahedron, uneven bonds, angles 82 to 98°]", "F1, F3 and F5": "1 Ta at 1.84 to 1.86 Å", "F2 and F4": "1 Cu at 1.89 to 1.99 Å and 1 Ta at 1.98 to 2.03 Å (Cu–F–Ta 139 to 141°)", "F6": "1 Ta at 1.93 Å and 1 Cu at 2.16 Å (Ta–F–Cu 146°)"}, "shortest_distances_of_other_pairs_Å": {"Cu–Ta": 3.68}, "lowest_mixture_of_other_formulas": [{"formula": "TaF5", "space_group": "C2/m", "share_of_atoms": 0.8, "formation_energy_eV_per_atom": -3.463, "structure_is_from": "the Materials Project"}, {"formula": "CuF2", "space_group": "P2_1/c", "share_of_atoms": 0.2, "formation_energy_eV_per_atom": -1.88, "structure_is_from": "the Materials Project"}], "energy_above_that_mixture_meV_per_atom": -22}, "structure": {"cell": {"a": 4.931, "b": 5.32, "c": 8.69, "alpha": 74.84, "beta": 88.76, "gamma": 63.41}, "sites": [["Cu", "1a", 0, 0, 0], ["Ta", "2i", 0.2251, 0.5144, 0.7284], ["F", "2i", 0.1937, 0.2582, 0.2823], ["F", "2i", 0.1877, 0.247, 0.9333], ["F", "2i", 0.1935, 0.2604, 0.6278], ["F", "2i", 0.2564, 0.737, 0.8715], ["F", "2i", 0.2928, 0.7434, 0.5485], ["F", "2i", 0.3449, 0.73, 0.2019]], "relaxed_in": "r²SCAN+U+rVV10 (U = 3 eV on Cu)", "before_relaxation": {"source": "a guess, made by putting other elements into another crystal's structure, and relaxing or resizing it with learned potentials", "space_group": "P-1", "cell": {"a": 5.101, "b": 5.341, "c": 8.972, "alpha": 76.59, "beta": 88.26, "gamma": 63.1}, "sites": [["Cu", "1a", 0, 0, 0], ["Ta", "2i", 0.2353, 0.4994, 0.7397], ["F", "2i", 0.17, 0.2659, 0.2757], ["F", "2i", 0.1893, 0.2438, 0.9335], ["F", "2i", 0.2097, 0.2482, 0.6369], ["F", "2i", 0.249, 0.7323, 0.883], ["F", "2i", 0.3125, 0.7229, 0.5726], ["F", "2i", 0.3507, 0.7304, 0.1922]]}}, "notes_on_the_results": {"notes": ["The lowest orders that were compared lie within 1 meV per magnetic atom of each other, so in this method the crystal would order only below about 10 K, if at all, unless other pairs of spins couple more strongly.", "The strongest bonds, judged by their lengths, form layers, and the shortest contact between those is F–F at 2.81 Å.", "The magnetic order is undecided, since the lowest states are too close to rank with confidence.", "Occupations of the d shells' natural orbitals, out of 1 for each spin, with U = 3 eV on Cu: Cu, majority 1.00, 0.99 × 4 and minority 1.00 × 2, 0.99 × 2, 0.17.", "The electrons with a U may settle in several states, and this is the lowest that a search found in this cell.", "The band gap is indirect, from the zone-boundary point k = (0.5, 0, 0) to a point near k = (0.08, 0.21, −0.25). Both edges of the gap belong to the minority spin. The least direct gap within one spin lies at a point near k = (−0.32, 0.27, 0.29). Here k is in the reciprocal axes of the conventional cell."]}, "run_times": {"relaxation_and_ground_state": ["The learned potential PET-MAD, first guess at the structure, which DFT may not use (15 atoms): 12 s on 4 vCPUs (AMD EPYC).", "r²SCAN+U+rVV10 single point, 15 runs (spin-polarised): from 8 s (15 atoms, 72 k-points, light settings) to 18 s (30 atoms, 36 k-points, light settings) on 16 vCPUs (AMD EPYC), summing to 3.3 min.", "r²SCAN+U+rVV10 single point, 3 runs (15 atoms, light settings): from 11 s (60 k-points) to 18 s (32 k-points, spin-polarised) on 4 vCPUs (AMD EPYC), summing to 43 s.", "r²SCAN+U+rVV10 search for the lowest filling of the orbitals, 2 runs (15 atoms, 18 k-points, spin-polarised, light settings): 23 to 68 s each on 4 vCPUs (AMD EPYC).", "r²SCAN+U+rVV10 relaxation, 3 runs (spin-polarised): from 30 s (15 atoms, 224 k-points, 2 steps) to 41 s (30 atoms, 112 k-points, 2 steps) on 16 vCPUs (AMD EPYC), summing to 1.8 min.", "r²SCAN+U+rVV10 single point with band energies, 3 runs (15 atoms, spin-polarised): from 9 s (32 k-points, bands at 19 k-points) to 28 s (224 k-points, bands at 177 k-points) on 16 vCPUs (AMD EPYC), summing to 53 s.", "r²SCAN+U+rVV10+SOC single point with band energies (15 atoms, 32 k-points, bands at 19 k-points): 65 s on 16 vCPUs (AMD EPYC).", "Together these used 2.0 vCPU-hours."]}}